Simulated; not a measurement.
{"material": "amorphous Si₈₆P₁₄ oxide", "family": "silicate glasses and oxynitrides", "design": {"base": "Si", "second": "P", "second_percent": 14, "third": null, "third_percent": 0, "fourth": null, "fourth_percent": 0, "nitrogen": 0}, "nominal_atomic_percent": {"O": 67.43, "P": 4.56, "Si": 28.01}, "method": "One cell of this glass, which learned potentials quenched from the melt and DFT then relaxed. One cell's values scatter about the glass's. Springs kept the hot anions from pairing. So fast a quench leaves more disorder than a real glass has, and the composition may really crystallise or unmix. VASP then calculated the cells in r²SCAN+rVV10 at one k-point, without spin. A cell counts as relaxed if no force is over 0.15 eV/Å. A learned potential proposes how the ions follow a strain or a field, and directions in which it slides are pinned. That can leave one cell's modulus a fifth too high. The moduli are Voigt's averages, an upper bound. Neighbours are counted within 1.32 times the cation's usual distance to its three nearest anions, and their means are over the cations. The mean bond length averages each kind of bond's median. The formation energy is from the elements' crystals and molecules, whose runs had their own cutoff and k-meshes, with no correction. The electrons' responses are plain r²SCAN's. The spectrum is of independent electrons on a finer mesh, with the empty bands raised by HSE06's shift. Tauc's line is fitted where α is 30,000 to 200,000 per cm, and no gap is given where it ends well below the cells' lowest transitions. The index is at 633 nm, from ε∞ in a finite field, with that spectrum's dispersion.", "check_against_measurements": {"summary": "Against measurements on dense films and bulk glasses of oxides and oxynitrides, this method's mean error, and its root-mean-square error in a change, were: density 1% low and 5% (45 cases); Young's modulus 18% low and 21% (29 cases); index 1% high and 3% (34 cases); dielectric constant κ 3% low and 37% (76 cases); Tauc gap 13% low and 23% (31 cases, and 1 with no value). Over amorphous materials of all sorts, they were 1% high and 2% for 50 bond lengths, and 1% high and 13% for 53 coordination numbers. No formation energy or thermal conductivity was compared.", "properties": {"density": {"bar": "met", "least_change_taken_as_resolved": "12%"}, "Young's modulus": {"bar": "missed, with an error in a change of 21% (23% among films), against a bar of 11% and 64% for predicting no change", "least_change_taken_as_resolved": "26%"}, "refractive index": {"bar": "missed, with an error in a change of 4.1% among films, against a bar of 3.5% and 19% for predicting no change", "least_change_taken_as_resolved": "7%"}, "dielectric constant κ": {"bar": "missed, with an error in a change of 37% (45% among films), against a bar of 15% and 90% for predicting no change", "least_change_taken_as_resolved": "45%"}, "Tauc gap": {"bar": "missed, with an error in a change of 23%, against a bar of 9% and 39% for predicting no change", "least_change_taken_as_resolved": "26%"}, "mean bond length": {"bar": "missed, with an error in a change of 2.7% among films, against a bar of 2% and 22% for predicting no change", "least_change_taken_as_resolved": "4%"}, "mean coordination number": {"bar": "missed, with an error in a change of 13% (15% among films), against a bar of 10% and 69% for predicting no change", "least_change_taken_as_resolved": "17%"}}}, "atoms_in_the_cell": {"O": 66, "P": 4, "Si": 28}, "density_g_per_cm3": 2.023, "youngs_modulus_gpa": 50.605, "mean_coordination": 4.031, "mean_bond_length_angstrom": 1.612, "formation_energy_ev_per_atom": -2.844, "bulk_modulus_gpa": 29.273, "shear_modulus_gpa": 20.879, "failures": [], "structure_from_the_learned_potential": {"cubic_cell_side_angstrom": 11.734, "positions_angstrom": {"O": [[11.664, 11.568, 5.721], [5.099, 7.158, 8.319], [2.092, 6.503, 11.723], [4.991, 10.164, 1.332], [10.413, 9.863, 8.01], [10.015, 11.138, 0.387], [0.082, 0.978, 8.118], [3.763, 7.211, 4.861], [6.565, 0.765, 5.795], [3.884, 2.379, 4.804], [1.384, 3.9, 7.648], [0.883, 11.58, 0.742], [0.541, 7.707, 1.876], [6.277, 7.076, 4.733], [8.601, 4.359, 7.592], [8.157, 9.228, 11.725], [1.185, 1.994, 1.738], [0.327, 3.968, 3.156], [6.168, 5.138, 8.875], [2.678, 8.953, 0.836], [11.526, 5.961, 10.707], [11.268, 1.311, 10.706], [5.939, 11.535, 3.433], [11.652, 2.812, 5.87], [0.006, 5.377, 5.827], [6.114, 9.79, 5.394], [1.818, 6.323, 8.299], [4.131, 11.562, 5.268], [11.006, 8.833, 4.131], [9.369, 9.312, 2.237], [2.875, 11.407, 2.045], [9.327, 6.223, 5.879], [1.787, 4.409, 10.03], [0.201, 11.235, 3.03], [8.41, 8.645, 4.674], [2.773, 3.696, 2.638], [9.475, 0.218, 9.276], [7.651, 2.082, 7.905], [2.257, 4.295, 5.214], [1.103, 4.246, 0.78], [9.742, 4.056, 4.542], [8.045, 3.522, 9.999], [2.191, 0.903, 6.488], [1.467, 7.689, 4.285], [8.367, 11.319, 7.074], [3.637, 4.587, 8.461], [6.532, 9.006, 2.94], [10.016, 2.696, 8.657], [8.093, 9.65, 9.146], [10.8, 6.363, 3.616], [2.95, 6.911, 2.451], [9.669, 7.75, 10.265], [7.004, 7.504, 10.243], [0.264, 8.177, 9.189], [1.969, 0.95, 3.86], [7.568, 11.097, 1.531], [3.359, 9.177, 3.345], [9.601, 10.98, 4.272], [10.376, 6.182, 8.331], [9.088, 1.856, 5.828], [0.055, 10.521, 10.234], [7.842, 6.907, 7.876], [5.014, 5.393, 6.409], [4.595, 4.887, 4.003], [1.185, 10.417, 7.792], [10.657, 1.565, 3.854]], "P": [[1.268, 3.466, 2.153], [2.9, 7.764, 3.748], [8.508, 3.19, 8.665], [2.105, 4.919, 8.578]], "Si": [[3.471, 9.983, 1.811], [5.707, 11.352, 5.026], [6.599, 6.733, 8.91], [0.028, 7.629, 3.422], [3.384, 3.776, 4.171], [9.54, 9.44, 3.834], [10.401, 5.482, 4.917], [4.853, 5.548, 8.001], [9.056, 5.927, 7.441], [0.098, 9.743, 8.818], [8.853, 10.242, 1.013], [8.266, 8.53, 10.31], [3.011, 0.991, 5.064], [0.905, 4.069, 6.077], [10.942, 7.016, 9.598], [10.272, 2.603, 5.011], [1.394, 0.39, 2.282], [10.677, 1.311, 9.204], [11.034, 0.037, 4.245], [11.439, 11.575, 11.434], [5.012, 6.106, 4.987], [7.924, 1.076, 6.619], [6.807, 8.616, 4.489], [6.282, 10.477, 2.27], [9.069, 10.678, 8.37], [2.007, 7.537, 1.185], [1.134, 5.267, 11.257], [0.872, 0.105, 7.008]]}}, "structure_relaxed_by_dft": {"cubic_cell_side_angstrom": 11.729, "positions_angstrom": {"O": [[11.651, 11.57, 5.725], [5.089, 7.155, 8.312], [2.085, 6.494, 11.717], [4.996, 10.169, 1.328], [10.409, 9.852, 8.012], [10.016, 11.128, 0.379], [0.079, 0.985, 8.115], [3.762, 7.199, 4.848], [6.557, 0.759, 5.8], [3.886, 2.375, 4.791], [1.387, 3.895, 7.645], [0.887, 11.57, 0.746], [0.544, 7.718, 1.875], [6.275, 7.072, 4.733], [8.61, 4.354, 7.568], [8.172, 9.207, 0.009], [1.172, 1.995, 1.74], [0.325, 3.962, 3.167], [6.166, 5.134, 8.865], [2.688, 8.951, 0.832], [11.509, 5.95, 10.704], [11.269, 1.312, 10.706], [5.936, 11.527, 3.437], [11.649, 2.808, 5.864], [0.007, 5.374, 5.825], [6.098, 9.78, 5.394], [1.805, 6.311, 8.305], [4.117, 11.553, 5.261], [11.005, 8.834, 4.151], [9.376, 9.313, 2.25], [2.875, 11.406, 2.06], [9.327, 6.235, 5.868], [1.779, 4.401, 10.029], [0.21, 11.216, 3.04], [8.406, 8.643, 4.685], [2.758, 3.695, 2.629], [9.475, 0.218, 9.273], [7.66, 2.086, 7.893], [2.263, 4.293, 5.21], [1.082, 4.243, 0.791], [9.737, 4.055, 4.544], [8.023, 3.546, 9.966], [2.186, 0.917, 6.487], [1.473, 7.701, 4.28], [8.368, 11.311, 7.074], [3.628, 4.593, 8.468], [6.537, 9.007, 2.94], [10.007, 2.7, 8.664], [8.085, 9.653, 9.158], [10.806, 6.362, 3.609], [2.946, 6.91, 2.449], [9.66, 7.744, 10.249], [7.001, 7.491, 10.241], [0.269, 8.168, 9.192], [1.953, 0.968, 3.863], [7.575, 11.096, 1.532], [3.371, 9.17, 3.34], [9.591, 10.981, 4.281], [10.373, 6.171, 8.324], [9.091, 1.844, 5.818], [0.053, 10.516, 10.225], [7.838, 6.904, 7.868], [4.998, 5.386, 6.402], [4.596, 4.883, 3.987], [1.185, 10.416, 7.785], [10.658, 1.562, 3.841]], "P": [[1.257, 3.462, 2.16], [2.903, 7.762, 3.744], [8.505, 3.199, 8.646], [2.098, 4.91, 8.579]], "Si": [[3.476, 9.986, 1.807], [5.694, 11.343, 5.028], [6.591, 6.733, 8.9], [0.028, 7.636, 3.424], [3.386, 3.775, 4.157], [9.537, 9.437, 3.849], [10.399, 5.485, 4.909], [4.846, 5.542, 7.995], [9.054, 5.929, 7.426], [0.105, 9.733, 8.811], [8.858, 10.236, 1.022], [8.258, 8.523, 10.316], [3.005, 0.996, 5.062], [0.909, 4.067, 6.072], [10.937, 7.009, 9.59], [10.271, 2.601, 4.999], [1.393, 0.393, 2.287], [10.675, 1.314, 9.205], [11.029, 0.034, 4.245], [11.442, 11.566, 11.43], [5.014, 6.095, 4.976], [7.924, 1.071, 6.61], [6.804, 8.61, 4.49], [6.286, 10.478, 2.267], [9.065, 10.669, 8.372], [2.01, 7.537, 1.179], [1.123, 5.257, 11.259], [0.873, 0.111, 7.006]]}}, "run_times": ["melt and quench on the learned potential PET-MAD-S 1.6 (with VASP's single points, to correct its pressure), 5 runs (98 atoms): 4,792 to 5,296 s each on 4 vCPUs (AMD EPYC).", "r²SCAN+rVV10 relaxation in VASP, 6 runs (98 to 102 atoms): 264 to 710 s each on 16 vCPUs (AMD EPYC, Intel Xeon).", "r²SCAN response to a field in VASP, 4 runs (98 to 102 atoms): 665 to 1,193 s each on 16 vCPUs (AMD EPYC, Intel Xeon).", "r²SCAN response to a field in VASP (again, by damped steps, as the Born charges had missed their sum rule), 3 runs (98 to 102 atoms): 1,338 to 2,872 s each on 16 vCPUs (AMD EPYC, Intel Xeon).", "r²SCAN+rVV10 force constants in VASP, 4 runs (98 to 102 atoms): 394 to 978 s each on 16 vCPUs (AMD EPYC).", "r²SCAN+rVV10 elastic constants in VASP, 6 runs (98 to 102 atoms): 722 to 1,284 s each on 16 vCPUs (AMD EPYC, Intel Xeon).", "HSE06 levels in VASP, 4 runs (98 to 102 atoms): 132 to 171 s each on 16 vCPUs (AMD EPYC, Intel Xeon).", "r²SCAN optical spectrum in VASP, 4 runs (98 to 102 atoms): 427 to 1,085 s each on 16 vCPUs (AMD EPYC, Intel Xeon).", "melt and quench on the learned potential PET-MAD-S 1.6 (102 atoms): 7,778 s on 4 vCPUs (AMD EPYC)."]}